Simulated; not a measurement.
{"formula": "Mg2Zn3SeS4", "space_group": "I-4m2", "property": "point defect", "of": {"defect": "F on S's site", "site": ["S", "4f", 0, 0.5, 0.6403]}, "method": {"name": "HSE06 supercell at one k-point, with the atoms held where r²SCAN left them after a search in PBEsol, and corrected for its size", "program": "VASP 6.6.1, with our DFT code for the band gap and the permittivities, and pydefect 0.10.1 for the correction"}, "notes": ["Only the nearest neighbours are listed, so longer bonds may be left out.", "The remaining notes are on the crystal's structure and ground state.", "The gap in r²SCAN is typically 20 to 30% too narrow, by our tests."], "caution": "Some of these results are doubtful; see the notes after them.", "values": {"host_band_gap_eV": 3.53, "stable_charges": [1, -1], "transition_levels": [{"charges": "+1/-1", "above_valence_band_eV": 2.86, "below_conduction_band_eV": 0.67}]}, "structure": {"cell": {"a": 3.917, "c": 27.898}, "sites": [["Mg", "4e", 0, 0, 0.1925], ["Zn", "2a", 0, 0, 0], ["Zn", "4e", 0, 0, 0.4066], ["Se", "2c", 0, 0.5, 0.25], ["S", "4f", 0, 0.5, 0.0467], ["S", "4f", 0, 0.5, 0.6403]], "relaxed_in": "r²SCAN", "starting_structure": "a calculated one, made by putting other elements into a structure from the Materials Project or the Crystallography Open Database and relaxing it with the learned potential PET-OMat"}, "ground_state": {"method": "r²SCAN", "program": "our DFT code", "energy_above_hull_meV_per_atom": 41, "magnetic_order": "none"}, "notes_on_the_results": {"notes": ["Charges from +1 to −1 were calculated, in a supercell of 90 atoms whose images lie 11.7 Å apart. There, at one mean-value k-point, away from Γ, VASP relaxed 13 defect structures with PBEsol, and then, with r²SCAN, the best at each charge that the defect held. A relaxation stops, often at its first step in the second functional, once it is predicted to gain under 4 meV more in the first or 8 meV in the second, and that gain is counted. One that runs out of steps may have up to 50 meV left. The size correction (after Kumagai and Oba) uses a static permittivity of 7.5 to 7.9 by axis. Of two sites it is on the one that is lowest at a charge of +1, by 1.18 eV in PBEsol. Its other charges were started only there, and on another site its levels may differ.", "VASP then ran HSE06 on four of the defect's structures and on the perfect cell, with the atoms held. Those are the states that were stable in r²SCAN or might become so, and the hybrid hasn't tested any other charge. The valence-band top is the perfect cell's highest level, moved by r²SCAN's step from its k-point to the true top, and the gap of 3.5 eV is HSE06's by our DFT code.", "As the Fermi level rises through the gap, the defect's charge goes from +1 to −1. (+1/−1) lies 2.86 eV above the valence-band top and 0.67 eV below the conduction-band bottom. It takes more than one electron at once (negative U), and there the charge 0 lies 0.37 eV higher.", "Counting from the valence-band top, the study from r²SCAN's energies, in the same gap, has (+1/−1) at 2.80 eV.", "At a charge of +1, it has 2 Mg at 1.93 Å, where S had 2 Zn at 2.36 Å and 2 Mg at 2.44 Å (of which 2 Zn are now 3.36 Å away), and lies 0.7 Å off the site. At a charge of −1, it has 2 Mg at 1.88 Å, where S had 2 Zn at 2.36 Å and 2 Mg at 2.44 Å (of which 2 Zn are now 2.94 to 3.05 Å away), and lies 1.2 Å off the site, and one Zn atom has moved 0.9 Å off its site.", "HSE06 often makes so wide a gap too narrow, by a few tenths of an eV or, in the widest, by over 2 eV, so levels may lie further from one edge or both than is given, and one just inside the true gap may be missed."], "on_the_method": {"known_error": "Twenty donors' levels were 0.13 eV from measured ones on average, but the eight deeper than 0.1 eV were 0.3 off and the worst 1.2."}}, "run_times": {"this_property": ["Our DFT code, r²SCAN single point (10 atoms, 49 k-points): 7 s on 4 vCPUs (AMD EPYC).", "Our DFT code, HSE06 single point with band energies (10 atoms, 49 k-points, bands at 2 k-points): 62 s on 16 vCPUs (AMD EPYC).", "Our DFT code, r²SCAN single point with band energies (10 atoms, 144 k-points, bands at 4 k-points): 10 s on 4 vCPUs (AMD EPYC).", "Our DFT code, r²SCAN DFPT Γ-point phonons, permittivity and Born charges with their ground state (10 atoms, 81 k-points, further k-points of its own for the field's response): 51 s on 4 vCPUs (AMD EPYC 9R45).", "pydefect, finite-size charge corrections, 17 runs: 2 to 5 s each on 4 vCPUs (AMD EPYC), summing to 45 s.", "Its runs, timed or not, include those on the perfect crystal, and the semilocal search for the defect's structures."]}}